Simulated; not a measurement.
{"formula": "Nb2V3Cr", "space_group": "R-3m", "property": "plasma frequency and Fermi velocity", "method": {"name": "r²SCAN", "program": "The DFT code and BoltzTraP2 26.3.1", "known_error": "In our tests on 28 metals, its plasma frequencies missed the measured ones by 13% in the median and were mostly too high, most of all in the magnets Fe and FeSn, at 1.7 and 2.6 times the measured."}, "notes": ["BoltzTraP2 interpolated the bands from 670 irreducible k-points. The sums over the Fermi surface are at 300 K, without spin–orbit coupling. The plasma frequency is Drude's, unscreened. All electrons are taken to have one mean free path λ, which isn't calculated. Correlations that make electrons heavier are left out."], "structure": {"cell": {"a": 5.054, "c": 12.02}, "sites": [["Nb", "6c", 0, 0, 0.375], ["V", "9d", 0.5, 0, 0.5], ["Cr", "3a", 0, 0, 0]], "relaxed_in": "r²SCAN", "starting_structure": "a calculated one from the Alexandria database"}, "values": {"plasma_frequency_eV": 3.02, "rms_fermi_velocity_1e5_m_per_s": 2.84, "resistivity_times_mean_free_path_1e-16_ohm_m2": 18.9, "lowest_plasma_frequency_eV": 2.79, "highest_plasma_frequency_eV": 3.44, "resistivity_times_mean_free_path_along_best_axis_1e-16_ohm_m2": 14.9, "resistivity_times_mean_free_path_along_worst_axis_1e-16_ohm_m2": 21.8}, "ground_state": {"method": "r²SCAN", "program": "dft", "energy_above_hull_meV_per_atom": 0, "magnetic_order": "none"}, "notes_on_the_results": {"notes": ["The plasma frequency is 2.79 eV in the ab plane and 3.44 along c, with a root mean square of 3.02. On their own k-mesh, these sums have 0.64 states per eV and atom at the Fermi level.", "The resistivity times λ is 21.8 × 10⁻¹⁶ Ω m² in the ab plane and 14.9 along c, with a harmonic mean of 18.9."]}, "run_times": {"this_property": ["r²SCAN single point with band energies, 4 runs (6 atoms, 8×8×8 k-mesh): from 11 s (bands at 111 k-points) to 16 s (bands at 320 k-points) on 4 vCPUs (AMD EPYC), summing to 58 s.", "r²SCAN single point with band energies (6 atoms, 8×8×8 k-mesh, bands at 670 k-points): 9 s on 16 vCPUs (AMD EPYC).", "BoltzTraP2, band interpolation and Boltzmann transport, 3 runs (6 atoms, 6 bands): from 5 s (111 irreducible k-points) to 9 s (670 irreducible k-points) on 4 vCPUs (AMD EPYC), summing to 20 s.", "Together these used 7.6 vCPU-minutes."]}}